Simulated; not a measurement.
{"material": "amorphous SiO₂/largely crystalline HfO₂ with an oxide layer of 50% In and 50% Zr", "family": "dipole layers between amorphous silica and largely crystalline hafnia", "design": {"dopant": "Zr", "codopant": "In", "share": 50}, "added_cations_1e14_per_cm2": {"In": 3.63, "Zr": 3.63}, "method": "Learned potentials made this structure. NEP89 quenched the two films, and PET-MAD relaxed them, and then, with every mass set to 25 u, melted the middle of the stack at 5000 K, held it at 3200 K for 4.5 ps, cooled it to 1400 K in 9 ps and then to 100 K, and relaxed it. r²SCAN at 500 eV (PAW, Γ point, dipole correction) then relaxed it for up to 12 steps, towards 0.12 eV/Å. Atoms tagged 0 stayed where the potentials put them, and those tagged 2 moved as one body. The undoped stacks' and crystalline oxides' values were calculated beforehand in the DFT code, with the same PAW files. A threshold shift is the vacuum step of a blank, which is the same stack with a layer of HfO₂, less this stack's.", "check_against_measurements": "This method missed its check: for six elements, differences between mean shifts were 0.32 V off, where 0.25 was allowed and predicting no change gives 0.44. That supports a large change's direction, and not its size. The other quantities are unchecked. No measured shift was compared for In. No measured shift was compared for Zr.", "limits": "There is no silicon channel, gate metal or fixed charge, and the layer was put at the interface by hand. The potentials have no explicit long-range electrostatics. PET-MAD's energies favour large dipoles more than r²SCAN's do, so it probably exaggerates differences between layers. The slab's free faces can set its gap. The melt's height is fixed by an assumed volume for each oxide, which the added thickness mostly repeats.", "note": "This is one small glass. Its step scatters from glass to glass by 0.6 to 1.2 V, depending on the layer, so only the mean of many is a prediction. A state's shares are as the DFT code divides it among the atoms, and another division would give other shares.", "zero_of_the_shifts": "The blank only adds HfO₂ to HfO₂, which should shift nothing, yet its vacuum step lies 0.26 ± 0.05 V from that of the stack with no layer, for an unknown cause. So the zero of these shifts is unsure by about that much, and those from the blank were mostly more negative than the measured ones. This layer's mean shift is negative from the blank and positive from the stack with no layer, so the calculation doesn't show which way it moves a threshold.", "threshold_shift_of_all_cells_V": {"mean": -0.121, "standard_error": 0.066, "cells": 128, "mean_from_the_stack_with_no_layer": 0.144}, "r2SCAN": {"vacuum_step_hafnia_less_silica_eV": -1.672, "slab_gap_eV": 3.04, "highest_filled_state_shares": {"O": 0.96, "Si": 0.0, "Hf": 0.04, "Zr": 0.0, "In": 0.0}, "lowest_empty_state_shares": {"O": 0.51, "Si": 0.02, "Hf": 0.05, "Zr": 0.07, "In": 0.35}, "threshold_shift_V": 0.582, "largest_force_left_eV_per_angstrom": 0.316, "dopants": {"In": {"effective_coordination_number": 4.84, "oxygen_bond_angstrom": 2.131, "share_of_its_oxygens_on_Si": 0.22, "share_of_its_oxygens_on_Hf": 0.78}, "Zr": {"effective_coordination_number": 4.92, "oxygen_bond_angstrom": 2.053, "share_of_its_oxygens_on_Si": 0.45, "share_of_its_oxygens_on_Hf": 0.55}}, "Si_O_Si_bridges": 43, "oxygens_on_one_Si": 11, "O_O_bonds": 0}, "structure_from_the_learned_potentials": {"cell_angstrom": [10.5, 10.5, 29.0], "elements": "O O O Si O O Si Si O O O O O O Si O O Si Si O O O Si O O Si Si Si Si O O O Si Si O O O O O O O O O Si O Si O O O O O O Si Si Si O Si O Si O Si O O Si O Si Si O O O O O O O Hf Hf O O O Hf O O O Hf O Hf Hf O O O O Hf O Hf O O Hf O Hf O Hf O O Hf O Hf O O O O O O Hf O O O O Hf Hf Hf O O O O O Hf O Hf O O O Hf Hf Hf O O Hf O Hf O O O O O Zr O Zr In O O O O In O O O O In O O O O Zr In Zr O", "tags": "0101010001001100011110011111000000101000011100110011001110000000111100112121111221111222211111112111122221221222211122112221111212112112212211211111111111111111111111", "positions_angstrom": [[1.491, 1.993, 8.727], [2.072, 4.335, 10.025], [9.067, 2.102, 5.221], [4.783, 9.291, 11.492], [9.126, 8.83, 7.379], [0.79, 10.409, 14.789], [10.117, 4.784, 8.103], [3.852, 3.66, 6.39], [1.049, 8.034, 7.446], [5.081, 8.443, 10.154], [8.272, 7.332, 5.379], [5.706, 0.946, 7.948], [7.24, 1.983, 9.872], [0.314, 10.134, 8.929], [5.2, 6.271, 7.005], [8.322, 10.027, 5.184], [3.523, 3.583, 7.95], [0.584, 1.031, 9.646], [4.488, 5.354, 13.286], [0.68, 6.288, 11.29], [8.249, 8.41, 11.418], [2.605, 4.09, 5.478], [10.39, 8.672, 8.382], [1.299, 0.835, 11.099], [8.889, 6.192, 12.021], [8.478, 1.996, 10.933], [7.558, 9.77, 11.105], [0.75, 4.696, 10.889], [1.323, 4.971, 5.852], [8.034, 4.657, 5.575], [4.728, 7.453, 5.999], [4.507, 6.543, 8.452], [7.152, 0.854, 8.699], [3.943, 8.838, 6.295], [2.668, 7.793, 10.185], [4.949, 4.838, 6.3], [10.079, 4.624, 9.714], [9.481, 3.463, 7.399], [6.614, 1.457, 5.502], [8.233, 0.871, 7.48], [0.058, 4.29, 5.113], [7.405, 9.988, 9.52], [2.904, 1.693, 12.977], [3.89, 7.893, 9.145], [1.112, 4.947, 7.481], [1.286, 8.006, 5.833], [9.759, 1.87, 9.989], [3.484, 2.238, 10.346], [4.82, 10.1, 5.868], [6.773, 6.34, 7.266], [0.701, 3.864, 12.273], [9.944, 7.735, 9.631], [9.26, 3.594, 5.782], [5.319, 1.043, 6.358], [2.659, 3.066, 9.209], [3.808, 8.706, 15.455], [2.857, 1.23, 11.468], [9.29, 6.03, 7.464], [9.034, 8.709, 5.754], [0.013, 8.662, 5.105], [8.076, 6.075, 6.382], [2.578, 8.879, 5.444], [1.52, 6.485, 5.356], [8.101, 0.973, 5.857], [6.173, 9.978, 11.911], [4.782, 8.082, 14.317], [9.647, 7.48, 11.248], [6.216, 8.734, 14.46], [3.565, 8.89, 7.874], [4.25, 2.17, 5.962], [3.639, 10.346, 11.231], [8.363, 3.16, 11.979], [6.932, 5.446, 23.189], [8.683, 5.219, 14.794], [4.22, 5.684, 23.289], [9.644, 8.133, 18.147], [7.081, 3.855, 19.898], [2.759, 6.824, 20.328], [4.09, 1.334, 18.184], [4.337, 1.781, 23.328], [8.244, 0.332, 23.331], [1.084, 1.926, 18.115], [0.483, 7.41, 16.718], [8.16, 3.5, 16.203], [9.94, 2.954, 15.261], [7.002, 7.374, 22.502], [1.438, 3.64, 21.719], [5.299, 7.396, 23.721], [0.018, 3.564, 23.308], [8.737, 0.445, 14.989], [5.926, 5.182, 12.572], [4.25, 10.169, 16.959], [6.274, 0.351, 19.738], [9.977, 1.198, 19.264], [8.5, 1.336, 20.855], [6.258, 9.6, 17.277], [9.595, 9.154, 23.124], [0.679, 7.752, 19.476], [2.808, 3.084, 17.918], [3.974, 3.981, 14.007], [5.868, 2.199, 18.781], [8.061, 8.132, 23.895], [8.347, 6.256, 21.357], [9.21, 5.183, 22.882], [5.727, 2.03, 21.895], [2.354, 8.902, 19.376], [2.751, 2.19, 22.246], [4.93, 5.471, 21.474], [9.673, 10.141, 18.01], [2.366, 5.096, 22.726], [3.015, 0.073, 23.488], [8.519, 9.087, 21.413], [6.422, 3.952, 21.74], [1.152, 10.45, 19.854], [3.282, 9.554, 21.127], [7.874, 7.855, 19.082], [10.294, 6.843, 23.368], [4.21, 9.01, 22.958], [6.142, 8.835, 19.212], [7.605, 9.416, 15.651], [4.668, 3.731, 23.803], [5.528, 0.091, 23.448], [8.055, 3.371, 22.787], [9.148, 2.256, 17.696], [5.752, 6.608, 19.172], [7.702, 5.724, 19.096], [2.266, 9.691, 17.414], [9.422, 1.875, 22.665], [4.25, 8.754, 18.631], [0.242, 0.426, 23.275], [8.45, 7.891, 16.506], [4.102, 5.568, 19.468], [6.864, 0.191, 21.822], [9.846, 10.056, 13.435], [6.599, 2.239, 16.97], [2.913, 7.424, 23.184], [1.724, 0.294, 21.755], [1.932, 3.879, 19.796], [1.33, 6.901, 21.977], [5.835, 8.845, 21.555], [0.376, 1.957, 21.132], [0.19, 5.272, 21.265], [0.872, 8.87, 22.091], [4.369, 3.633, 16.797], [7.833, 4.79, 12.989], [1.989, 2.613, 15.861], [0.191, 1.502, 16.249], [1.729, 8.656, 15.639], [1.305, 7.329, 14.083], [0.167, 8.601, 12.052], [2.748, 5.287, 17.942], [3.255, 5.847, 12.37], [1.911, 3.256, 13.845], [4.497, 3.575, 19.426], [6.902, 3.382, 14.592], [9.574, 5.902, 18.484], [7.404, 4.884, 17.375], [0.982, 5.646, 19.027], [4.7, 0.802, 15.414], [4.16, 8.432, 12.788], [4.723, 6.487, 14.453], [8.531, 0.496, 11.778], [2.088, 7.436, 12.109], [9.842, 6.84, 15.032], [5.117, 2.714, 15.307], [8.953, 8.545, 14.144]]}, "structure_after_r2SCAN": {"cell_angstrom": [10.5, 10.5, 29.0], "elements": "O O O Si O O Si Si O O O O O O Si O O Si Si O O O Si O O Si Si Si Si O O O Si Si O O O O O O O O O Si O Si O O O O O O Si Si Si O Si O Si O Si O O Si O Si Si O O O O O O O Hf Hf O O O Hf O O O Hf O Hf Hf O O O O Hf O Hf O O Hf O Hf O Hf O O Hf O Hf O O O O O O Hf O O O O Hf Hf Hf O O O O O Hf O Hf O O O Hf Hf Hf O O Hf O Hf O O O O O Zr O Zr In O O O O In O O O O In O O O O Zr In Zr O", "tags": "0101010001001100011110011111000000101000011100110011001110000000111100112121111221111222211111112111122221221222211122112221111212112112212211211111111111111111111111", "positions_angstrom": [[1.491, 1.993, 8.727], [2.117, 4.337, 9.985], [9.067, 2.102, 5.221], [4.864, 9.291, 11.446], [9.126, 8.83, 7.379], [0.956, 10.42, 14.664], [10.117, 4.784, 8.103], [3.852, 3.66, 6.39], [1.049, 8.034, 7.446], [5.154, 8.529, 10.059], [8.272, 7.332, 5.379], [5.706, 0.946, 7.948], [7.221, 2.063, 9.784], [0.306, 10.136, 8.919], [5.2, 6.271, 7.005], [8.322, 10.027, 5.184], [3.523, 3.583, 7.95], [0.57, 1.038, 9.62], [4.594, 5.293, 13.235], [0.772, 6.283, 11.278], [8.654, 8.824, 11.613], [2.605, 4.09, 5.478], [10.39, 8.672, 8.382], [1.268, 0.806, 11.084], [8.937, 6.419, 11.955], [8.487, 2.168, 10.8], [7.66, 9.967, 11.161], [0.802, 4.702, 10.848], [1.323, 4.971, 5.852], [8.034, 4.657, 5.575], [4.728, 7.453, 5.999], [4.507, 6.543, 8.452], [7.152, 0.854, 8.699], [3.943, 8.838, 6.295], [2.753, 7.776, 10.164], [4.949, 4.838, 6.3], [10.107, 4.656, 9.706], [9.481, 3.463, 7.399], [6.614, 1.457, 5.502], [8.233, 0.871, 7.48], [0.058, 4.29, 5.113], [7.457, 10.028, 9.566], [2.857, 1.656, 12.967], [3.947, 7.911, 9.119], [1.112, 4.947, 7.481], [1.286, 8.006, 5.833], [9.765, 1.921, 9.878], [3.473, 2.178, 10.335], [4.82, 10.1, 5.868], [6.773, 6.34, 7.266], [0.744, 3.84, 12.201], [9.959, 7.751, 9.632], [9.26, 3.594, 5.782], [5.319, 1.043, 6.358], [2.673, 3.044, 9.203], [4.119, 8.815, 15.265], [2.838, 1.186, 11.465], [9.29, 6.03, 7.464], [9.034, 8.709, 5.754], [0.013, 8.662, 5.105], [8.076, 6.075, 6.382], [2.578, 8.879, 5.444], [1.52, 6.485, 5.356], [8.101, 0.973, 5.857], [6.232, 9.995, 11.917], [4.988, 7.953, 14.203], [9.845, 7.598, 11.258], [6.526, 8.344, 14.269], [3.565, 8.89, 7.874], [4.25, 2.17, 5.962], [3.645, 10.295, 11.315], [8.413, 3.447, 11.698], [7.297, 5.678, 22.868], [9.202, 5.149, 14.594], [4.585, 5.915, 22.967], [9.974, 8.332, 18.051], [7.447, 4.049, 19.569], [3.176, 7.057, 19.95], [4.474, 1.425, 17.977], [4.702, 2.012, 23.007], [8.609, 0.563, 23.009], [1.555, 2.053, 18.088], [0.95, 7.479, 16.714], [8.698, 3.454, 15.886], [10.578, 2.794, 14.945], [7.367, 7.605, 22.181], [1.803, 3.871, 21.398], [5.664, 7.628, 23.4], [0.383, 3.795, 22.987], [8.664, 0.367, 14.496], [6.058, 5.307, 12.554], [4.602, 10.336, 16.691], [6.68, 0.542, 19.396], [10.334, 1.341, 19.054], [8.863, 1.572, 20.551], [6.591, 9.663, 16.964], [9.96, 9.385, 22.802], [1.031, 7.927, 19.344], [3.219, 3.206, 17.788], [4.207, 3.88, 13.943], [6.231, 2.49, 18.362], [8.426, 8.363, 23.574], [8.712, 6.488, 21.036], [9.576, 5.415, 22.561], [6.092, 2.262, 21.574], [2.714, 9.089, 19.107], [3.116, 2.421, 21.925], [5.296, 5.702, 21.152], [10.138, 10.306, 17.7], [2.731, 5.327, 22.404], [3.38, 0.304, 23.166], [8.884, 9.318, 21.092], [6.787, 4.183, 21.419], [1.426, 10.565, 19.6], [3.648, 9.788, 20.79], [8.189, 8.051, 18.891], [10.659, 7.075, 23.047], [4.575, 9.242, 22.637], [6.474, 9.045, 18.92], [7.86, 9.279, 15.362], [5.033, 3.962, 23.482], [5.893, 0.322, 23.127], [8.42, 3.602, 22.466], [9.727, 2.366, 17.378], [6.121, 6.724, 18.71], [8.057, 5.865, 18.719], [2.563, 10.005, 17.107], [9.787, 2.107, 22.344], [4.572, 8.927, 18.322], [0.608, 0.657, 22.954], [8.838, 7.889, 16.417], [4.488, 5.744, 19.143], [7.229, 0.422, 21.501], [10.024, 10.096, 13.25], [7.166, 2.202, 16.646], [3.278, 7.655, 22.863], [2.089, 0.525, 21.434], [2.271, 4.199, 19.475], [1.695, 7.132, 21.655], [6.2, 9.076, 21.234], [0.758, 2.177, 20.816], [0.538, 5.482, 21.002], [1.237, 9.101, 21.77], [5.092, 3.581, 16.847], [7.994, 4.94, 12.888], [2.536, 2.657, 15.853], [0.848, 1.47, 16.221], [2.031, 8.756, 15.466], [1.622, 7.289, 14.06], [0.503, 8.603, 11.986], [3.227, 5.38, 17.552], [3.346, 5.674, 12.295], [1.972, 3.278, 13.797], [4.826, 3.741, 19.302], [7.307, 3.458, 14.347], [9.95, 6.093, 18.299], [7.953, 4.838, 17.063], [1.437, 5.939, 18.54], [5.145, 0.881, 15.118], [4.361, 8.289, 12.678], [4.683, 6.4, 14.456], [8.511, 0.778, 11.742], [2.273, 7.357, 12.068], [10.224, 6.824, 15.05], [5.57, 2.776, 15.112], [9.394, 8.493, 14.105]]}, "run_times": ["melt and quench of 2 cells with the learned potential PET-MAD, 64 runs (166 atoms): 2,356 to 4,833 s each on 4 vCPUs (AMD EPYC, Intel Xeon).", "r²SCAN relaxation, 128 runs (166 atoms): 92 to 1,070 s each on 16 vCPUs (AMD EPYC, Intel Xeon).", "HSE06 single point, 4 runs (166 atoms): 469 to 972 s each on 16 vCPUs (AMD EPYC, Intel Xeon)."]}